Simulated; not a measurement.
{"formula": "Sc7Ni3", "space_group": "P6_3mc", "property": "electric field gradients and quadrupole couplings", "method": {"name": "r²SCAN", "program": "our DFT code", "known_error": "In our tests on 74 crystals, none a known magnet or with a U, 83 quadrupole couplings lay typically 10% from the measured ones, but small ones can be far off, and in four salts with nearly degenerate d orbitals Fe's Mössbauer splittings were mostly 1.6 to 3 times too large."}, "notes": ["The gradients are for atoms at rest. Vzz is the tensor's principal value of largest size. A coupling is the size of eQVzz/h, for the isotope's tabulated quadrupole moment Q (Stone, IAEA, INDC(NDS)-0833, 2021). A site's number counts its element's sites in the structure's order.", "The gradient at Ni is less sure than the known error says. In our repeats of gradients over 0.3 × 10²¹ V/m² that passed our other checks, our DFT code's and VASP's sizes differed by over a quarter at 17 of 48 sites of Ni and 12 of 44 of Ir, against 4% of all others.", "The gradients are those of the magnetic state, whose order, uneven filling of the orbitals or slight distortion can give a site a gradient or an asymmetry that the structure's symmetry forbids. Where it makes a site's atoms differ, the largest is given. An NQR line leaves out the hyperfine field of that order, which would split it.", "The remaining notes are on the crystal's structure and ground state.", "r²SCAN can give a metal moments that are too large, or that the real one lacks, and can choose the wrong order."], "caution": "Some of these results are doubtful; see the notes after them.", "structure": {"cell": {"a": 8.977, "c": 5.715}, "sites": [["Sc", "2b", "1/3", "2/3", 0], ["Sc", "6c", 0.1268, 0.8732, 0.1901], ["Sc", "6c", 0.4608, 0.5392, 0.5064], ["Ni", "6c", 0.1902, 0.8098, 0.7655]], "relaxed_in": "r²SCAN", "starting_structure": "a calculated one from the Alexandria database"}, "values": {"sites": {"Sc1": {"Vzz_1e21_V_per_m2": 0.22, "asymmetry": 0.0, "Vzz_axis": "along c", "isotope": "45Sc", "quadrupole_coupling_size_MHz": 1.17, "highest_NQR_line_MHz": 0.25}, "Sc2": {"Vzz_1e21_V_per_m2": 3.16, "asymmetry": 0.91, "Vzz_axis": "at 82° to its shortest bond (to Ni)", "isotope": "45Sc", "quadrupole_coupling_size_MHz": 16.8, "highest_NQR_line_MHz": 3.28}, "Sc3": {"Vzz_1e21_V_per_m2": 2.17, "asymmetry": 0.68, "Vzz_axis": "at 89° to its shortest bond (to Ni)", "isotope": "45Sc", "quadrupole_coupling_size_MHz": 11.5, "highest_NQR_line_MHz": 2.35}, "Ni": {"Vzz_1e21_V_per_m2": 6.72, "asymmetry": 0.19, "isotope": "61Ni", "quadrupole_coupling_size_MHz": 26.3, "highest_NQR_line_MHz": 13.2}}}, "ground_state": {"method": "r²SCAN", "program": "our DFT code", "energy_above_hull_meV_per_atom": 44, "magnetic_order": "ferromagnetic"}, "notes_on_the_results": {"notes": ["At Ni, a coarser mesh of k-points may change the gradient by up to a quarter, or by 0.04 × 10²¹ V/m² where it is small.", "Where the asymmetry is near 1, Vzz's sign and axis say little."]}, "run_times": {"this_property": ["Our DFT code, r²SCAN single point with electric field gradients, 2 runs (20 atoms, spin-polarised): 64 s (324 k-points) and 2.4 min (539 k-points) on 16 vCPUs (AMD EPYC)."]}}